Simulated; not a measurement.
{"formula": "CsAuF6", "space_group": "R-3", "property": "phonon spectrum", "method": {"name": "harmonic phonons by finite displacements in r²SCAN", "program": "The DFT code for the forces and phonopy 4.13 for the interpolation, with our own scripts for the force constants and sums", "known_error": "In our tests of r²SCAN on insulators without moments, the highest optical frequency at Γ, without any longitudinal shift, was typically 1.3% from the measured one (91 crystals) and the entropy at 298 K 1.2% (62), with nine in ten within about 6 and 4%, but one soft polar mode was 30% too low."}, "notes": ["The force constants are from frozen waves at 6 distinct wavevectors, on a superlattice that is at least 13 Å across.", "The LO–TO splitting is from Born charges and ε∞ found by perturbation theory with r²SCAN.", "The optical frequencies at Γ are without the shift of the longitudinal modes.", "The sums over the modes are given whether or not the crystal survives to each temperature, and leave out anharmonicity and thermal expansion.", "An instability between the calculated wavevectors could be missed, as could a weak one to a uniform strain.", "The Debye temperature is that of a Debye spectrum with the same mean frequency, and can lie far from the usual one, which rests on the sound waves.", "Wavevectors q are in the reciprocal axes of the conventional cell.", "The values leave out spin–orbit coupling.", "The remaining notes are on the crystal's structure and ground state.", "In our tests on compounds of Rh, Ir, Pd, Pt or Au with oxygen or a halogen, the gap in r²SCAN was typically 30 to 50% narrower than HSE06's, which may itself be too wide.", "With spin–orbit coupling a gap in r²SCAN is usually too narrow, so it needn't be nearer the real one than the gap without."], "caution": "Some of these results are doubtful; see the notes after them.", "values": {"has_imaginary_modes": false, "highest_frequency_cm-1": 654, "optical_frequencies_at_gamma_cm-1": [65, 65, 70, 76, 77, 77, 205, 211, 211, 228, 239, 239, 265, 265, 279, 590, 590, 595, 622, 623, 623], "highest_longitudinal_frequency_at_gamma_cm-1": 654, "frequencies_at_zone_boundary_cm-1": {"q = (0, 1/2, 1)": [17, 39, 41, 58, 59, 69, 69, 72, 73, 195, 210, 215, 231, 238, 241, 267, 273, 278, 590, 591, 595, 619, 633, 638], "q = (1/2, 0, 1/2)": [35, 40, 41, 51, 52, 63, 68, 82, 86, 202, 205, 213, 229, 238, 242, 265, 271, 282, 590, 590, 595, 621, 625, 653], "q = (0, 0, 3/2)": [44, 54, 54, 54, 54, 58, 64, 68, 68, 197, 197, 210, 234, 239, 239, 272, 272, 283, 591, 591, 595, 628, 628, 632]}, "dispersion_cm-1": {"(ζ, 0, 0)": {"ζ = 0": [0, 0, 0, 65, 70, 76, 77, 77, 82, 205, 211, 211, 228, 239, 239, 265, 268, 279, 590, 590, 595, 622, 623, 652], "ζ = 3/8*": [7, 24, 40, 57, 59, 70, 74, 78, 81, 205, 207, 209, 231, 239, 240, 267, 270, 279, 588, 590, 595, 622, 626, 647], "ζ = 3/4*": [18, 42, 45, 47, 60, 66, 69, 74, 78, 199, 204, 214, 233, 239, 240, 269, 272, 278, 589, 591, 594, 623, 633, 638], "ζ = 9/8*": [20, 39, 43, 53, 61, 64, 71, 72, 75, 198, 203, 214, 233, 238, 240, 270, 272, 278, 590, 591, 594, 626, 632, 637], "ζ = 3/2": [17, 39, 41, 58, 59, 69, 69, 72, 73, 195, 210, 215, 231, 238, 241, 267, 273, 278, 590, 591, 595, 619, 633, 638]}, "(ζ, ζ, 0)": {"ζ = 0": [0, 0, 0, 65, 70, 76, 77, 77, 82, 205, 211, 211, 228, 239, 239, 265, 268, 279, 590, 590, 595, 622, 623, 652], "ζ = 1/6*": [6, 18, 33, 60, 64, 71, 75, 77, 83, 206, 207, 210, 230, 239, 240, 267, 269, 279, 588, 590, 595, 622, 625, 649], "ζ = 1/4*": [10, 26, 46, 55, 58, 72, 72, 76, 81, 202, 209, 210, 231, 239, 240, 267, 270, 279, 588, 591, 595, 621, 628, 645], "ζ = 1/3*": [14, 33, 46, 56, 56, 69, 72, 74, 77, 198, 210, 212, 231, 238, 241, 267, 272, 279, 589, 591, 595, 620, 630, 641], "ζ = 1/2": [17, 39, 41, 58, 59, 69, 69, 72, 73, 195, 210, 215, 231, 238, 241, 267, 273, 278, 590, 591, 595, 619, 633, 638]}, "(0, 0, ζ)": {"ζ = 0": [0, 0, 0, 65, 65, 76, 77, 77, 89, 205, 211, 211, 228, 239, 239, 265, 265, 284, 590, 590, 595, 623, 623, 654], "ζ = 3/8*": [8, 8, 36, 61, 61, 72, 79, 80, 80, 205, 208, 208, 229, 239, 239, 266, 266, 284, 590, 590, 596, 627, 627, 651], "ζ = 3/4": [27, 27, 35, 59, 59, 65, 72, 78, 78, 203, 203, 211, 232, 239, 239, 269, 269, 280, 590, 590, 595, 630, 630, 644], "ζ = 9/8*": [24, 44, 44, 57, 57, 62, 71, 71, 71, 199, 199, 214, 234, 239, 239, 271, 271, 279, 590, 590, 594, 629, 629, 636], "ζ = 3/2": [44, 54, 54, 54, 54, 58, 64, 68, 68, 197, 197, 210, 234, 239, 239, 272, 272, 283, 591, 591, 595, 628, 628, 632]}}, "density_of_states": {"bin_width_cm-1": 40, "percent_of_modes": [8, 27, 2, 0, 2, 19, 13, 3, 0, 0, 0, 0, 0, 0, 12, 10, 3]}, "mean_frequency_cm-1": 263, "mean_frequency_by_element_cm-1": {"Cs": 58, "Au": 189, "F": 310}, "debye_temperature_of_the_mean_frequency_K": 505, "widest_gap_cm-1": 304, "branch_groups": [{"branches": 9, "range_cm-1": [0, 89], "kinetic_energy_percent": {"F": 45, "Cs": 33, "Au": 22}}, {"branches": 3, "range_cm-1": [195, 215], "kinetic_energy_percent": {"F": 100}}, {"branches": 3, "range_cm-1": [228, 242], "kinetic_energy_percent": {"F": 100}}, {"branches": 3, "range_cm-1": [265, 284], "kinetic_energy_percent": {"F": 84, "Au": 16}}, {"branches": 3, "range_cm-1": [588, 596], "kinetic_energy_percent": {"F": 100}}, {"branches": 3, "range_cm-1": [619, 654], "kinetic_energy_percent": {"F": 82, "Au": 18}}], "zero_point_energy_meV_per_atom": 49.0, "vibrational_free_energy_meV_per_atom": {"50 K": 48, "100 K": 42, "200 K": 22, "298 K": -7, "600 K": -135, "1000 K": -361}, "vibrational_entropy_J_per_K_mol_atoms": {"50 K": 6.7, "100 K": 13.8, "200 K": 24.5, "298 K": 32.3, "600 K": 48.0, "1000 K": 60.3}, "isochoric_heat_capacity_J_per_K_mol_atoms": {"50 K": 8.0, "100 K": 12.7, "200 K": 18.1, "298 K": 20.8, "600 K": 23.7, "1000 K": 24.5}, "isochoric_specific_heat_at_298_K_J_per_g_K": 0.375, "mean_on_site_force_constant_N_per_m": {"Cs": 30, "Au": 1009, "F": 157}, "rms_displacement_along_one_axis_at_298_K_Å": null, "rms_displacement_along_one_axis_at_0_K_Å": {"Cs": 0.052, "Au": 0.041, "F": 0.078}, "rms_displacement_by_axis_at_298_K_Å": null}, "measured": ["Measured: highest zone-centre phonon 640 cm⁻¹ (powder, infrared absorption)."], "structure": {"cell": {"a": 7.864, "c": 7.968}, "sites": [["Cs", "3a", 0, 0, 0], ["Au", "3b", 0, 0, 0.5], ["F", "18f", 0.0496, 0.2165, 0.6411]], "relaxed_in": "r²SCAN", "starting_structure": "a calculated one from the Materials Cloud three-dimensional crystals database, as copied in the data set Massive Atomic Diversity"}, "ground_state": {"method": "r²SCAN", "program": "dft", "energy_above_hull_meV_per_atom": 0, "magnetic_order": "none"}, "notes_on_the_results": {"notes": ["The zone's boundary is listed only where a wave doubles the cell. The softest mode there has 45% of its kinetic energy on Au, 30% on Cs and 26% on F, and moves the atoms mostly along c.", "In the interpolation, a few waves near zero frequency give 19% of the atoms' mass-weighted mean square displacement when warm. So the displacements at 298 K are unsettled and may be far off, and those at 0 K and the sums at 50 to 200 K are less sure than the rest.", "The dispersion's lines are in the reciprocal axes of the conventional cell, and run from Γ up to the wave that doubles the primitive cell. A point with * is interpolated, which is least sure for the lowest branches, and can make a real mode imaginary. At ζ = 0 the longitudinal modes have their shift for that direction. Here the interpolation may well make the lowest modes too soft."]}, "run_times": {"this_property": ["r²SCAN single point, 43 runs: from 7 s (8 atoms, 128 k-points) to 30 s (16 atoms, 64 k-points) on 4 vCPUs (AMD EPYC), summing to 16 min.", "r²SCAN single point, 16 runs (32 atoms, 32 k-points): 16 to 21 s each on 16 vCPUs (AMD EPYC), summing to 4.9 min.", "r²SCAN DFPT permittivity and Born charges with their ground state (8 atoms, 5×5×5 k-mesh, further k-points of its own for the field's response): 11 s on 16 vCPUs (AMD EPYC).", "phonopy, phonon spectrum and thermal properties from given force constants (8 atoms): 2 s on 4 vCPUs (Intel Xeon).", "phonopy, phonon density of states from given force constants (8 atoms): 2 s on 4 vCPUs (Intel Xeon).", "phonopy, phonon dispersion from given force constants (8 atoms): 1 s on 4 vCPUs (Intel Xeon).", "Together these used 2.4 vCPU-hours."]}}